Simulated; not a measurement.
{"fragment": "F", "formula": "F", "covered_by": "F*, 12 in the cell, or 11.2 a nm²", "face": "RuAl(100)", "about": "Part of a network of reactions for the thermal atomic layer deposition of RuAl on itself. The slab was cut from the crystal at rev-vdW-DF2's lattice (a = 2.993 Å), and is 8.8 Å thick, with its lowest 57% of atoms held and Al outermost. In rev-vdW-DF2 it had the lowest surface energy of 8 endings of 5 low-index faces that aren't polar, each in its smallest cell, at chemical potentials midway between those of the film's equilibria with its two neighbouring solids. In rev-vdW-DF2's tests of this slab with Cl, CO and an adatom, a finer k-mesh than the energies' moved an energy of adsorption by up to 0.02 eV (0.9%), a wider cell (where the site was the same) by 0.02 eV (0.9%), and more held layers by 0.02 eV (1.2%), where the percentages are of those energies' mean size.", "method": "Plane-wave PAW DFT in our DFT code. rev-vdW-DF2 made the structures and vibrations, from starts that learned potentials proposed, and r²SCAN+rVV10, optB88-vdW and RPBE are single points on those structures. optB88-vdW is close kin to rev-vdW-DF2, so their agreement shows little. RPBE has no dispersion, so it binds large fragments too weakly, to the slab and to each other. A star marks what is adsorbed. Energies are electronic, with no zero-point energy unless they say so. PET-MAD ran with D3 dispersion. The slab is Al48Ru36, with its lowest 48 atoms held, in a cell of 1.07 nm² by 25 Å, with a dipole correction. Its k-mesh is 2×2 shifted for structures and 3×3 for energies, which are extrapolated from a Gaussian smearing of 0.2 eV. Each energy had a search for lower electronic states. rev-vdW-DF2's also tested for a magnet, and the other methods have spin only where it found one. In a bond or a structure the slab's atoms are marked (s) and the layer's (l), and z is from the slab's highest atom under the layer alone. Atoms count as bonded within 1.22 times the sum of their covalent radii plus 0.1 Å, and hollows of different stacking aren't told apart. Wavenumbers are with the slab held still, so by the reduced mass the stretch of a bond to one of its atoms is too low, by up to about half where that atom is much the lighter. The layer is held still too, so the stretch of a heavy atom's bond to one of its light atoms can be several times too low. The layer's copies are spectators, and whatever the equation names is added to them. Every structure has that same count, which stay whole on the slab but are arranged anew, and its energy is taken against the layer alone, as its own search arranged it, which needn't be the lowest way. What is added can squeeze the spectators into the rest of a small cell, which can cost more than on a wide face at this coverage. Only a metal atom that is added, bare or in a complex, may bond to spectators, and not if one of its ligands is their like. Any other bond to one counts as another species, and so as another step. Whether such a layer would form, or last at a process's temperature, isn't tested here.", "the_layer_alone_in_rev-vdW-DF2": {"copies_by_their_bonds": {"F to 2 Al": 9, "F to 1 Al": 3}, "it_rebuilds_the_face": "It moves atoms of the slab by up to about 0.9 Å."}, "known_errors": ["Against 9 binding energies of H, O and small molecules on Ru, Rh and Ir, derived from measurements, the mean absolute error was 0.33 eV (29% of the mean size) in rev-vdW-DF2, 0.49 (43%) in r²SCAN+rVV10, 0.33 (29%) in optB88-vdW and 0.29 (25%) in RPBE. In rev-vdW-DF2, all of them were too strong. RPBE's error is mostly that of NH₃ and two alkanes, which it binds too weakly or not at all. In rev-vdW-DF2, 7 differences between them of over 0.2 eV (0.61 on average) were 25% off, and 100% had the right sign. So rev-vdW-DF2 missed our pass mark (0.2 eV and 25%, with differences under 50% off and 85% right in sign). Trends between faces are barely tested. No measured case had a halogen, a precursor or a large ligand, or was on Mo or a compound.", "That check is of clean faces. Among spectators only two values were checked, water's binding among O on Ru and CO's barrier to burning among O on Rh (with 0.44 of a layer, against the measured 0.5), and the mean absolute error was 0.18 eV (20% of the mean size) in rev-vdW-DF2, 0.33 (37%) in r²SCAN+rVV10, 0.18 (21%) in optB88-vdW and 0.27 (30%) in RPBE. These are too few for a pass.", "A lower arrangement may exist. A fragment that is no step's reactant has seldom had such a start.", "Of 161 random states and tops on covered faces, a search twice as long from another seed found one lower by over 0.1 eV for 29 (18%), by 1.12 eV at most, and only a higher one for 25. It found one for 1 of the 2 that had none.", "In 14 random cases with no spin in the narrower cells, VASP's r²SCAN+rVV10 gave the saddles' heights over their two ends within 0.008 eV of this program's on average (1.0% of their mean size), and 0.04 eV at worst."], "search": "The learned potential PET-MAD relaxed 68 starts, and then 32 changes to the lowest. Another learned potential relaxed the lowest again. DFT relaxed 5 of the proposed structures.", "reaction": "F(g) → F*", "its_energy_eV": {"covered": {"rev-vdW-DF2": -5.03, "r²SCAN+rVV10": -4.94, "optB88-vdW": -5.09, "RPBE": -4.4, "range": "0.69 eV, 14% of their mean size (0.15 eV without RPBE)", "signs": "agree"}, "clean": {"rev-vdW-DF2": -5.93, "r²SCAN+rVV10": -5.72, "optB88-vdW": -5.96, "RPBE": -5.56}}, "rise_from_the_clean_face_eV": {"rev-vdW-DF2": 0.9, "r²SCAN+rVV10": 0.78, "optB88-vdW": 0.88, "RPBE": 1.16, "range": "0.38 eV, 41% of their mean size (0.12 eV without RPBE)", "signs": "agree"}, "in_rev-vdW-DF2": {"bonded": "F to 2 Al", "bonded_on_the_clean_face": "F to 1 Al", "bonds_to_the_slab_Å": {"F1–Al(s)": [1.86, 1.89]}, "bader_charge_e": -0.92, "work_function_eV": {"the_layer_alone": 6.3, "with_it": 6.4}, "wavenumbers_cm-1": "148 308 397", "to_the_nearest_spectators_Å": ["F1–F(l) 2.78", "F1–F(l) 2.80", "F1–F(l) 3.37"], "structure_Å": "F1 0.00 0.00 0.67; Al(s) -1.24 0.78 -0.53; Al(s) 1.13 -0.82 -0.56; F(l) -2.27 1.61 0.71; F(l) 2.21 -1.71 0.69; F(l) -0.46 -3.33 0.92"}, "notes_on_the_results": {"doubts": ["F*, with the layer, moves an atom of the slab by about 0.97 Å, so it doesn't simply lie on the face as that was cut."]}, "run_times": ["a search for a fragment's layers with the learned potential PET-MAD (109 atoms): 2,915 s on 16 vCPUs (AMD EPYC).", "anneals by molecular dynamics, and relaxations with a learned potential, and not DFT (96 atoms): 116 s on one shared H100.", "relaxations with a learned potential, and not DFT, 2 runs (96 to 97 atoms): 2 s each on one shared H100.", "rev-vdW-DF2 relaxation of a slab in our DFT code, 10 runs (96 to 97 atoms): 59 to 250 s each on 16 vCPUs (AMD EPYC, Intel Xeon).", "rev-vdW-DF2 single point on a slab in our DFT code, with a search for lower electronic states, 3 runs (96 to 97 atoms): 20 to 621 s each on 16 vCPUs (AMD EPYC, Intel Xeon).", "a search for a fragment's poses with the learned potential PET-MAD (85 atoms): 49 s on 16 vCPUs (Intel Xeon).", "a search for a fragment's poses among spectators with the learned potential PET-MAD (97 atoms): 481 s on 16 vCPUs (Intel Xeon).", "r²SCAN+rVV10 single point on a slab in our DFT code, with a search for lower electronic states, 2 runs (96 to 97 atoms): 131 to 154 s each on 16 vCPUs (AMD EPYC).", "optB88-vdW single point on a slab in our DFT code, with a search for lower electronic states, 2 runs (96 to 97 atoms): 72 to 89 s each on 16 vCPUs (AMD EPYC, Intel Xeon).", "RPBE single point on a slab in our DFT code, with a search for lower electronic states, 2 runs (96 to 97 atoms): 30 to 43 s each on 16 vCPUs (AMD EPYC).", "rev-vdW-DF2 force constants of an adsorbate by finite differences in our DFT code (97 atoms): 71 s on 16 vCPUs (AMD EPYC)."]}